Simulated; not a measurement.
{"material": "amorphous Ta₀.₈Si₀.₂O₂.₄ on Ga₂AsSb", "family": "amorphous insulators on silicon, germanium and other cubic channels", "design": {"channel": "Ga2AsSb", "host": "Ta", "guest": "Si", "share": 0.2, "nitrogen": 0}, "what": "one periodic stack of amorphous Ta₀.₈Si₀.₂O₂.₄ and Ga₂AsSb(001), with two interfaces", "formula": "Ga48Ta32As20O108Sb20Si8", "method": "A stack is periodic, with two abrupt interfaces on Ga₂AsSb(001), and has no native oxide, interlayer, hydrogen or fixed charge. Both of the channel's faces end in Ga. The insulator has just enough extra anions to take the electrons of the faces' cut bonds. The channel is an unstrained, ordered cell of eight atoms, and not a random alloy. The insulator was melted and quenched between the faces by the learned potential PET-MAD, with every mass set to 25 u, under restraints that keep the channel whole, its back bonds free of anions, the anions apart and the film unpolarised. Then r²SCAN relaxed it for up to about eight steps at one k-point, with the channel's inner planes held, and lined up the two sides by the potentials at their atoms. The insulator's edges are medians over 6 cells of the glass alone, which PET-MAD quenched and r²SCAN relaxed. They are from PBE0 with 1/ε∞ of exact exchange, in one snapshot of PET-MAD's zero-point and 300 K vibrations. The channel's edges are HSE06's at r²SCAN's lattice, with the valence edge raised as spin–orbit coupling raises r²SCAN's. The code is our DFT code, but for the channel's lattice and spin–orbit shift and the glass's ε∞, which are VASP's.", "check_against_measurements": {"summary": "This method failed its check, against internal photoemission from one group on 12 channels and photoemission from seven groups on silicon. Between channels, a change in the insulator's conduction edge over the channel's valence edge was 0.68 eV off (root mean square), where 0.5 was allowed and predicting no change gives 0.70. A change of insulator was 0.69 eV off for electrons, against 0.64, and 0.87 for holes, against 0.92. Without silica, both were about twice as far off as predicting no change. Against internal photoemission, the conduction edges of insulators other than silica lay 0.5 eV too low on silicon, on average, and 0.5 eV too high on germanium. Barriers for holes were 0.7 eV too high on average, and Al₂O₃'s and HfO₂'s on silicon 0.9 to 2.3 eV too high. Nine of the alloy channels weren't compared, SiGe among them. The channel's gap, which the barrier for electrons subtracts, is unchecked, as are the density, the permittivity and the bonds.", "properties": {}}, "caveats": ["The potential feels no long-range field, and it sets where the ions near the interface end up, and so the interface's dipole. Melting eight pairs again in r²SCAN moved their mean barriers by up to 0.7 eV, and the standard errors leave that out.", "A stack has a gap if r²SCAN gives it over 0.3 eV at its one k-point. The others are averaged in, and the mean is unsound if they are the majority.", "By our own rule, a cell is partly crystallised if its cations' strongest Bragg peak is over half a perfect crystal's. Glassy ones have 0.15 to 0.4 of it, and some lie between.", "The hybrid's gaps of these glasses can miss those of real films by about 2 eV either way. Silica's is 9.9 eV against a measured 8.9 (Afanas'ev and Stesmans, 2000)."], "this_stack": {"electron_barrier_ev": 1.88, "hole_barrier_ev": 3.769, "r2scan_gap_at_one_k_point_ev": 1.247}, "mean_of_all_stacks": {"electron_barrier_ev": 1.626, "hole_barrier_ev": 4.023, "percent_with_a_gap": 100.0}, "partly_crystallised": false, "strongest_bragg_peak_of_the_cations": 0.197, "mean_atom_of_the_channel_faces": {"bonds_to_insulator_anions": 2.0, "bonds_to_insulator_cations": 0.0, "bonds_along_the_face": 0.0, "share_with_under_four_bonds": 0.062}, "largest_force_left_ev_angstrom": 0.087, "quench_ps": 13.8, "structure_from_learned_potential": {"lattice_angstrom": [[11.814, 0.0, 0.0], [0.0, 11.814, 0.0], [0.0, 0.0, 33.023]], "sites_fractional": [["Ga", 0.0001, 0.9927, 0.4339], ["Ga", 0.2822, 0.2783, 0.4535], ["Ga", 0.9659, 0.4737, 0.4478], ["Ga", 0.2691, 0.7715, 0.4449], ["Ga", 0.5025, 0.9698, 0.4498], ["Ga", 0.7372, 0.3097, 0.4693], ["Ga", 0.4883, 0.4745, 0.4473], ["Ga", 0.7493, 0.7518, 0.4398], ["As", 0.1267, 0.373, 0.4092], ["Sb", 0.3865, 0.1273, 0.4073], ["As", 0.1346, 0.8726, 0.3995], ["Sb", 0.3764, 0.6206, 0.403], ["As", 0.6292, 0.372, 0.4042], ["Sb", 0.8641, 0.1463, 0.408], ["As", 0.6367, 0.8858, 0.4005], ["Sb", 0.8785, 0.6207, 0.3971], ["Ga", 0.0111, 0.2481, 0.3606], ["Ga", 0.2501, 0.0089, 0.3584], ["Ga", 0.0121, 0.7493, 0.3561], ["Ga", 0.236, 0.4982, 0.3601], ["Ga", 0.5131, 0.2493, 0.3592], ["Ga", 0.7505, 0.0134, 0.358], ["Ga", 0.5135, 0.7522, 0.3593], ["Ga", 0.736, 0.4981, 0.3574], ["As", 0.125, 0.125, 0.313], ["Sb", 0.375, 0.375, 0.313], ["As", 0.125, 0.625, 0.313], ["Sb", 0.375, 0.875, 0.313], ["As", 0.625, 0.125, 0.313], ["Sb", 0.875, 0.375, 0.313], ["As", 0.625, 0.625, 0.313], ["Sb", 0.875, 0.875, 0.313], ["Ga", 0.0087, 0.0, 0.2683], ["Ga", 0.2413, 0.25, 0.2683], ["Ga", 0.0087, 0.5, 0.2683], ["Ga", 0.2413, 0.75, 0.2683], ["Ga", 0.5087, 0.0, 0.2683], ["Ga", 0.7413, 0.25, 0.2683], ["Ga", 0.5087, 0.5, 0.2683], ["Ga", 0.7413, 0.75, 0.2683], ["As", 0.125, 0.375, 0.2236], ["Sb", 0.375, 0.125, 0.2236], ["As", 0.125, 0.875, 0.2236], ["Sb", 0.375, 0.625, 0.2236], ["As", 0.625, 0.375, 0.2236], ["Sb", 0.875, 0.125, 0.2236], ["As", 0.625, 0.875, 0.2236], ["Sb", 0.875, 0.625, 0.2236], ["Ga", 0.0087, 0.25, 0.1789], ["Ga", 0.2413, 0.0, 0.1789], ["Ga", 0.0087, 0.75, 0.1789], ["Ga", 0.2413, 0.5, 0.1789], ["Ga", 0.5087, 0.25, 0.1789], ["Ga", 0.7413, 0.0, 0.1789], ["Ga", 0.5087, 0.75, 0.1789], ["Ga", 0.7413, 0.5, 0.1789], ["As", 0.125, 0.125, 0.1342], ["Sb", 0.375, 0.375, 0.1342], ["As", 0.125, 0.625, 0.1342], ["Sb", 0.375, 0.875, 0.1342], ["As", 0.625, 0.125, 0.1342], ["Sb", 0.875, 0.375, 0.1342], ["As", 0.625, 0.625, 0.1342], ["Sb", 0.875, 0.875, 0.1342], ["Ga", 0.997, 0.0084, 0.0895], ["Ga", 0.2329, 0.2575, 0.0925], ["Ga", 0.0011, 0.5066, 0.0869], ["Ga", 0.2366, 0.7527, 0.0909], ["Ga", 0.5078, 0.0023, 0.0919], ["Ga", 0.7458, 0.2468, 0.0859], ["Ga", 0.5009, 0.5061, 0.0875], ["Ga", 0.7408, 0.7529, 0.0906], ["As", 0.1182, 0.369, 0.0447], ["Sb", 0.3824, 0.144, 0.0525], ["As", 0.1129, 0.876, 0.0495], ["Sb", 0.3556, 0.6283, 0.0436], ["As", 0.6217, 0.3765, 0.0444], ["Sb", 0.8716, 0.1162, 0.0359], ["As", 0.6132, 0.8704, 0.0486], ["Sb", 0.8739, 0.6447, 0.0413], ["Ga", 0.0369, 0.2266, 0.9954], ["Ga", 0.2263, 0.0218, 0.0206], ["Ga", 0.0215, 0.7627, 0.9941], ["Ga", 0.2503, 0.4679, 0.9982], ["Ga", 0.473, 0.2885, 0.9995], ["Ga", 0.71, 0.9842, 0.9987], ["Ga", 0.5082, 0.7426, 0.0012], ["Ga", 0.7117, 0.5277, 0.005], ["O", 0.2477, 0.1869, 0.4954], ["O", 0.7743, 0.5054, 0.8973], ["O", 0.1299, 0.2199, 0.6399], ["Si", 0.1967, 0.0295, 0.7282], ["Ta", 0.2835, 0.1307, 0.5476], ["O", 0.7651, 0.7281, 0.9044], ["O", 0.8895, 0.717, 0.6265], ["O", 0.9534, 0.7706, 0.5484], ["O", 0.3906, 0.8649, 0.4598], ["O", 0.1934, 0.0362, 0.6795], ["Ta", 0.293, 0.122, 0.9383], ["O", 0.5278, 0.3771, 0.6561], ["Ta", 0.4312, 0.8675, 0.724], ["O", 0.3012, 0.1001, 0.6081], ["O", 0.385, 0.4778, 0.7204], ["O", 0.5712, 0.3941, 0.9325], ["Ta", 0.6873, 0.6237, 0.8743], ["O", 0.1373, 0.1672, 0.563], ["O", 0.8265, 0.2774, 0.8818], ["O", 0.7745, 0.2761, 0.9566], ["O", 0.6028, 0.651, 0.7585], ["O", 0.7432, 0.9436, 0.5081], ["O", 0.9975, 0.285, 0.9452], ["O", 0.7352, 0.3997, 0.7205], ["O", 0.4702, 0.8276, 0.9564], ["O", 0.9048, 0.0329, 0.56], ["O", 0.3148, 0.9604, 0.7403], ["O", 0.3015, 0.417, 0.6475], ["Ta", 0.8909, 0.9032, 0.5238], ["O", 0.4106, 0.8324, 0.6673], ["O", 0.8443, 0.1031, 0.8223], ["O", 0.4089, 0.443, 0.8887], ["O", 0.5319, 0.5242, 0.5006], ["O", 0.2626, 0.7492, 0.5009], ["O", 0.2299, 0.3285, 0.7993], ["Ta", 0.8603, 0.3985, 0.9268], ["O", 0.6049, 0.3121, 0.4995], ["Si", 0.8708, 0.5604, 0.8008], ["O", 0.1214, 0.0603, 0.8192], ["O", 0.7234, 0.6224, 0.5278], ["O", 0.7157, 0.2774, 0.801], ["O", 0.1891, 0.412, 0.9501], ["O", 0.366, 0.0017, 0.9079], ["O", 0.4982, 0.2686, 0.7282], ["O", 0.8739, 0.4315, 0.8163], ["O", 0.3286, 0.2075, 0.677], ["Ta", 0.8006, 0.5463, 0.6979], ["O", 0.6233, 0.6814, 0.4597], ["Ta", 0.0785, 0.2983, 0.5924], ["O", 0.7957, 0.1939, 0.5018], ["O", 0.1837, 0.4012, 0.5747], ["O", 0.1033, 0.9471, 0.7499], ["Ta", 0.656, 0.0675, 0.685], ["Si", 0.2175, 0.6823, 0.9321], ["O", 0.961, 0.8551, 0.9563], ["Ta", 0.8869, 0.6403, 0.5226], ["O", 0.3065, 0.9753, 0.9752], ["O", 0.7446, 0.4666, 0.6475], ["O", 0.4368, 0.298, 0.8361], ["Ta", 0.7266, 0.1572, 0.9253], ["Ta", 0.1137, 0.213, 0.799], ["O", 0.1863, 0.1513, 0.7498], ["Ta", 0.3236, 0.4134, 0.8347], ["O", 0.149, 0.8324, 0.8196], ["Ta", 0.6491, 0.7744, 0.7916], ["Ta", 0.1131, 0.3518, 0.9064], ["O", 0.769, 0.6419, 0.8198], ["O", 0.7421, 0.6877, 0.686], ["O", 0.5979, 0.381, 0.5772], ["Ta", 0.6429, 0.3115, 0.7519], ["O", 0.2633, 0.8098, 0.9248], ["Ta", 0.4597, 0.5673, 0.7587], ["Ta", 0.8673, 0.2673, 0.8255], ["O", 0.1297, 0.6718, 0.9692], ["O", 0.5767, 0.5998, 0.9821], ["O", 0.7433, 0.9382, 0.6644], ["O", 0.7325, 0.8746, 0.9606], ["O", 0.5209, 0.9108, 0.5906], ["Si", 0.6007, 0.6445, 0.5059], ["O", 0.8472, 0.7698, 0.4842], ["Ta", 0.8296, 0.1738, 0.5551], ["Ta", 0.379, 0.8377, 0.5224], ["O", 0.6737, 0.0985, 0.5669], ["O", 0.5488, 0.621, 0.904], ["O", 0.3893, 0.4734, 0.5628], ["Ta", 0.4531, 0.7729, 0.6173], ["O", 0.9938, 0.4594, 0.9021], ["O", 0.9746, 0.2457, 0.7771], ["O", 0.1429, 0.5998, 0.613], ["Ta", 0.5483, 0.3476, 0.8756], ["O", 0.989, 0.6222, 0.8161], ["O", 0.5279, 0.9922, 0.7013], ["O", 0.8416, 0.4191, 0.4731], ["O", 0.1986, 0.4371, 0.867], ["Ta", 0.472, 0.523, 0.9393], ["O", 0.9458, 0.5584, 0.6784], ["Ta", 0.4873, 0.3673, 0.5314], ["O", 0.609, 0.7277, 0.6249], ["Ta", 0.667, 0.3417, 0.625], ["O", 0.9703, 0.7945, 0.8819], ["O", 0.3039, 0.9793, 0.5326], ["O", 0.519, 0.9639, 0.508], ["O", 0.8384, 0.0453, 0.9239], ["O", 0.3902, 0.3761, 0.477], ["O", 0.3691, 0.5458, 0.8061], ["O", 0.7474, 0.8627, 0.5817], ["O", 0.9551, 0.9123, 0.8089], ["Si", 0.8331, 0.9659, 0.8215], ["O", 0.3281, 0.6033, 0.9419], ["Si", 0.3622, 0.8931, 0.94], ["O", 0.9171, 0.5558, 0.5706], ["O", 0.5938, 0.746, 0.8415], ["O", 0.5576, 0.441, 0.7703], ["O", 0.79, 0.921, 0.8644], ["Si", 0.2378, 0.1374, 0.6489], ["O", 0.9988, 0.4134, 0.6239], ["O", 0.2102, 0.2085, 0.9022], ["O", 0.4126, 0.2352, 0.5489], ["O", 0.8319, 0.4801, 0.9735], ["O", 0.9535, 0.2757, 0.5569], ["O", 0.6273, 0.183, 0.6494], ["O", 0.411, 0.2096, 0.9538], ["O", 0.0394, 0.2688, 0.8496], ["Ta", 0.8401, 0.8742, 0.9193], ["O", 0.4017, 0.4243, 0.9846], ["O", 0.3972, 0.7132, 0.7388], ["O", 0.753, 0.8985, 0.7883], ["O", 0.6992, 0.1551, 0.7285], ["O", 0.389, 0.6258, 0.6247], ["O", 0.8523, 0.5719, 0.7527], ["Si", 0.0844, 0.9413, 0.7985], ["O", 0.5356, 0.8663, 0.7682], ["O", 0.1685, 0.1339, 0.9816], ["Ta", 0.989, 0.5715, 0.6211], ["Ta", 0.0668, 0.7236, 0.8502], ["O", 0.6385, 0.0925, 0.9662], ["Ta", 0.4074, 0.3421, 0.6879], ["O", 0.1632, 0.6527, 0.8876], ["O", 0.619, 0.4621, 0.8501], ["Ta", 0.6305, 0.9571, 0.5518], ["O", 0.3412, 0.7918, 0.5764], ["O", 0.9954, 0.5768, 0.4897], ["O", 0.5209, 0.7388, 0.5288], ["Ta", 0.2879, 0.5111, 0.6042], ["Ta", 0.7534, 0.7931, 0.6352], ["O", 0.6157, 0.2018, 0.8858], ["O", 0.7873, 0.2573, 0.6039], ["O", 0.9955, 0.9554, 0.487]]}, "structure_after_r2scan": {"lattice_angstrom": [[11.814, 0.0, 0.0], [0.0, 11.814, 0.0], [0.0, 0.0, 33.023]], "sites_fractional": [["Ga", 0.9957, 0.9847, 0.434], ["Ga", 0.274, 0.2723, 0.4518], ["Ga", 0.9715, 0.4801, 0.4454], ["Ga", 0.2627, 0.766, 0.4419], ["Ga", 0.4955, 0.9649, 0.4475], ["Ga", 0.7339, 0.3347, 0.4707], ["Ga", 0.4786, 0.473, 0.4458], ["Ga", 0.7381, 0.7429, 0.4377], ["As", 0.1223, 0.3686, 0.4079], ["Sb", 0.3852, 0.126, 0.4068], ["As", 0.1324, 0.8727, 0.398], ["Sb", 0.3715, 0.6167, 0.401], ["As", 0.6283, 0.3773, 0.4049], ["Sb", 0.8637, 0.1425, 0.4089], ["As", 0.6331, 0.8836, 0.3995], ["Sb", 0.8758, 0.6204, 0.3952], ["Ga", 0.0069, 0.2424, 0.3599], ["Ga", 0.2495, 0.0091, 0.3577], ["Ga", 0.0113, 0.7491, 0.3552], ["Ga", 0.2321, 0.4947, 0.3588], ["Ga", 0.5138, 0.2484, 0.3594], ["Ga", 0.7509, 0.0124, 0.3578], ["Ga", 0.5109, 0.7495, 0.3587], ["Ga", 0.7348, 0.497, 0.3561], ["As", 0.125, 0.125, 0.313], ["Sb", 0.375, 0.375, 0.313], ["As", 0.125, 0.625, 0.313], ["Sb", 0.375, 0.875, 0.313], ["As", 0.625, 0.125, 0.313], ["Sb", 0.875, 0.375, 0.313], ["As", 0.625, 0.625, 0.313], ["Sb", 0.875, 0.875, 0.313], ["Ga", 0.0087, 0.0, 0.2683], ["Ga", 0.2413, 0.25, 0.2683], ["Ga", 0.0087, 0.5, 0.2683], ["Ga", 0.2413, 0.75, 0.2683], ["Ga", 0.5087, 0.0, 0.2683], ["Ga", 0.7413, 0.25, 0.2683], ["Ga", 0.5087, 0.5, 0.2683], ["Ga", 0.7413, 0.75, 0.2683], ["As", 0.125, 0.375, 0.2236], ["Sb", 0.375, 0.125, 0.2236], ["As", 0.125, 0.875, 0.2236], ["Sb", 0.375, 0.625, 0.2236], ["As", 0.625, 0.375, 0.2236], ["Sb", 0.875, 0.125, 0.2236], ["As", 0.625, 0.875, 0.2236], ["Sb", 0.875, 0.625, 0.2236], ["Ga", 0.0087, 0.25, 0.1789], ["Ga", 0.2413, 0.0, 0.1789], ["Ga", 0.0087, 0.75, 0.1789], ["Ga", 0.2413, 0.5, 0.1789], ["Ga", 0.5087, 0.25, 0.1789], ["Ga", 0.7413, 0.0, 0.1789], ["Ga", 0.5087, 0.75, 0.1789], ["Ga", 0.7413, 0.5, 0.1789], ["As", 0.125, 0.125, 0.1342], ["Sb", 0.375, 0.375, 0.1342], ["As", 0.125, 0.625, 0.1342], ["Sb", 0.375, 0.875, 0.1342], ["As", 0.625, 0.125, 0.1342], ["Sb", 0.875, 0.375, 0.1342], ["As", 0.625, 0.625, 0.1342], ["Sb", 0.875, 0.875, 0.1342], ["Ga", 0.998, 0.0066, 0.0893], ["Ga", 0.2356, 0.255, 0.092], ["Ga", 0.0028, 0.5047, 0.0866], ["Ga", 0.2385, 0.7503, 0.0906], ["Ga", 0.5116, 0.9984, 0.0917], ["Ga", 0.7468, 0.2447, 0.0858], ["Ga", 0.5026, 0.504, 0.0877], ["Ga", 0.7449, 0.7494, 0.09], ["As", 0.1201, 0.3661, 0.0436], ["Sb", 0.3838, 0.1376, 0.0518], ["As", 0.1129, 0.8713, 0.0487], ["Sb", 0.3588, 0.6257, 0.0423], ["As", 0.6214, 0.3725, 0.0439], ["Sb", 0.8729, 0.1125, 0.0351], ["As", 0.616, 0.8648, 0.0476], ["Sb", 0.8777, 0.6411, 0.0394], ["Ga", 0.0398, 0.2209, 0.9952], ["Ga", 0.2289, 0.0148, 0.02], ["Ga", 0.0276, 0.7568, 0.9922], ["Ga", 0.2526, 0.4661, 0.9973], ["Ga", 0.4724, 0.2816, 0.9994], ["Ga", 0.7193, 0.9725, 0.9974], ["Ga", 0.5125, 0.7376, 0.9996], ["Ga", 0.7179, 0.5196, 0.0041], ["O", 0.2345, 0.1818, 0.4935], ["O", 0.7769, 0.4908, 0.8944], ["O", 0.1254, 0.1996, 0.6388], ["Si", 0.2012, 0.0128, 0.7261], ["Ta", 0.2744, 0.12, 0.5446], ["O", 0.7665, 0.7144, 0.9023], ["O", 0.8832, 0.6984, 0.6216], ["O", 0.9391, 0.7421, 0.5449], ["O", 0.3859, 0.8575, 0.4564], ["O", 0.1979, 0.018, 0.6772], ["Ta", 0.2955, 0.1146, 0.9379], ["O", 0.5291, 0.3621, 0.6559], ["Ta", 0.4352, 0.8519, 0.7216], ["O", 0.2987, 0.0874, 0.6048], ["O", 0.3835, 0.4595, 0.7201], ["O", 0.5744, 0.3849, 0.9315], ["Ta", 0.6894, 0.6096, 0.8722], ["O", 0.1281, 0.1461, 0.5616], ["O", 0.8307, 0.2637, 0.879], ["O", 0.7776, 0.2618, 0.9539], ["O", 0.6079, 0.6344, 0.7553], ["O", 0.7303, 0.9164, 0.5028], ["O", 0.0013, 0.2749, 0.9439], ["O", 0.7378, 0.3811, 0.7162], ["O", 0.4735, 0.8231, 0.9552], ["O", 0.8932, 0.0216, 0.5512], ["O", 0.3187, 0.944, 0.7386], ["O", 0.303, 0.406, 0.6463], ["Ta", 0.8783, 0.8749, 0.5215], ["O", 0.4144, 0.8156, 0.665], ["O", 0.8459, 0.0875, 0.8196], ["O", 0.4113, 0.4302, 0.888], ["O", 0.516, 0.5211, 0.4994], ["O", 0.2601, 0.7397, 0.4978], ["O", 0.2365, 0.3108, 0.7985], ["Ta", 0.863, 0.3846, 0.9247], ["O", 0.6009, 0.3154, 0.4987], ["Si", 0.8747, 0.5446, 0.7975], ["O", 0.1298, 0.0429, 0.8173], ["O", 0.711, 0.608, 0.5271], ["O", 0.7213, 0.2609, 0.797], ["O", 0.1913, 0.4074, 0.9488], ["O", 0.3715, 0.9964, 0.9074], ["O", 0.4991, 0.2504, 0.7265], ["O", 0.8771, 0.4152, 0.8127], ["O", 0.328, 0.1932, 0.6738], ["Ta", 0.7981, 0.5326, 0.6948], ["O", 0.6131, 0.6711, 0.4577], ["Ta", 0.0734, 0.2791, 0.5914], ["O", 0.7956, 0.2082, 0.4964], ["O", 0.181, 0.3786, 0.5742], ["O", 0.1074, 0.9307, 0.7477], ["Ta", 0.6565, 0.0523, 0.6807], ["Si", 0.2234, 0.6747, 0.9301], ["O", 0.9712, 0.8437, 0.9517], ["Ta", 0.8779, 0.6079, 0.5169], ["O", 0.3017, 0.9648, 0.9732], ["O", 0.7431, 0.4545, 0.6436], ["O", 0.44, 0.2835, 0.836], ["Ta", 0.7312, 0.142, 0.9226], ["Ta", 0.1201, 0.1964, 0.7973], ["O", 0.1901, 0.1349, 0.7473], ["Ta", 0.3284, 0.3994, 0.834], ["O", 0.1517, 0.814, 0.8171], ["Ta", 0.6562, 0.7564, 0.7887], ["Ta", 0.1181, 0.3421, 0.906], ["O", 0.7743, 0.6261, 0.8175], ["O", 0.74, 0.6738, 0.6821], ["O", 0.5849, 0.3718, 0.5762], ["Ta", 0.6472, 0.2931, 0.7484], ["O", 0.2694, 0.8014, 0.9213], ["Ta", 0.4628, 0.5507, 0.7567], ["Ta", 0.8736, 0.2515, 0.8229], ["O", 0.1373, 0.6661, 0.9678], ["O", 0.5789, 0.5921, 0.9808], ["O", 0.7421, 0.9225, 0.6599], ["O", 0.7423, 0.8597, 0.9599], ["O", 0.5258, 0.9009, 0.5898], ["Si", 0.5924, 0.6366, 0.5045], ["O", 0.8384, 0.7442, 0.4815], ["Ta", 0.8246, 0.165, 0.5486], ["Ta", 0.3725, 0.8309, 0.5191], ["O", 0.6689, 0.089, 0.5583], ["O", 0.5521, 0.6078, 0.9018], ["O", 0.3776, 0.4635, 0.5599], ["Ta", 0.4515, 0.7621, 0.6136], ["O", 0.9952, 0.445, 0.8987], ["O", 0.981, 0.2277, 0.7748], ["O", 0.1341, 0.5819, 0.6089], ["Ta", 0.5516, 0.3355, 0.875], ["O", 0.9944, 0.6042, 0.8123], ["O", 0.5285, 0.9779, 0.698], ["O", 0.8368, 0.4522, 0.4779], ["O", 0.1996, 0.4241, 0.8645], ["Ta", 0.4761, 0.514, 0.9392], ["O", 0.9419, 0.5457, 0.6746], ["Ta", 0.476, 0.3601, 0.5289], ["O", 0.6076, 0.7116, 0.6196], ["Ta", 0.663, 0.3297, 0.6215], ["O", 0.9712, 0.7756, 0.8781], ["O", 0.2922, 0.9703, 0.5274], ["O", 0.5083, 0.9566, 0.506], ["O", 0.8439, 0.0302, 0.9206], ["O", 0.3837, 0.3685, 0.4749], ["O", 0.3744, 0.5302, 0.8044], ["O", 0.7492, 0.8512, 0.577], ["O", 0.9595, 0.8999, 0.8062], ["Si", 0.8363, 0.9502, 0.8188], ["O", 0.3332, 0.5957, 0.9404], ["Si", 0.3646, 0.8866, 0.9383], ["O", 0.909, 0.5289, 0.5662], ["O", 0.5965, 0.7288, 0.8378], ["O", 0.5627, 0.425, 0.7663], ["O", 0.794, 0.9044, 0.8618], ["Si", 0.2373, 0.1214, 0.6465], ["O", 0.9919, 0.3942, 0.6222], ["O", 0.2125, 0.2002, 0.9012], ["O", 0.4044, 0.2253, 0.5446], ["O", 0.8329, 0.4683, 0.9706], ["O", 0.9525, 0.2612, 0.5538], ["O", 0.6285, 0.1677, 0.6449], ["O", 0.4136, 0.2023, 0.9532], ["O", 0.0415, 0.2511, 0.8471], ["Ta", 0.8451, 0.86, 0.9171], ["O", 0.4024, 0.4167, 0.9836], ["O", 0.4035, 0.6961, 0.7356], ["O", 0.7578, 0.8831, 0.7852], ["O", 0.7038, 0.1389, 0.7239], ["O", 0.382, 0.6163, 0.6198], ["O", 0.8529, 0.5569, 0.7495], ["Si", 0.0897, 0.9249, 0.7966], ["O", 0.5426, 0.8485, 0.7646], ["O", 0.1727, 0.1294, 0.9813], ["Ta", 0.98, 0.5521, 0.6165], ["Ta", 0.0703, 0.7046, 0.8477], ["O", 0.6454, 0.075, 0.9632], ["Ta", 0.4074, 0.326, 0.6868], ["O", 0.168, 0.64, 0.8862], ["O", 0.6196, 0.4489, 0.8478], ["Ta", 0.6259, 0.945, 0.5474], ["O", 0.3383, 0.7926, 0.5746], ["O", 0.0101, 0.5727, 0.4879], ["O", 0.5163, 0.7351, 0.5273], ["Ta", 0.2811, 0.4979, 0.6027], ["Ta", 0.7499, 0.778, 0.6305], ["O", 0.6184, 0.1887, 0.8844], ["O", 0.7801, 0.2473, 0.5973], ["O", 0.9838, 0.9267, 0.4842]]}, "definitions": "The barrier for holes is the channel's valence edge less the insulator's, and that for electrons is the insulator's conduction edge less the channel's. By our own rule, the glass's valence edge passes over one filled level for every 20 anions, which in oxides usually puts it 0.2 to 0.7 eV under the highest, and with nitrogen can put it further. Its conduction edge passes over up to as many empty levels that are spread over fewer than ten atoms.", "run_times": ["r²SCAN and HSE06 on the channel's crystal in our DFT code (8 atoms): 91 s on 16 vCPUs (AMD EPYC).", "melt, quench and vibrations of the glass with PET-MAD, 6 runs (102 atoms): 1,055 to 2,287 s each on 4 vCPUs (AMD EPYC, Intel Xeon).", "r²SCAN relaxation of the glass in our DFT code, 6 runs (102 atoms): 179 to 364 s each on 16 vCPUs (AMD EPYC, Intel Xeon).", "levels of the glass in our DFT code, once with HSE06 and twice with dielectric-dependent PBE0, 6 runs (102 atoms): 189 to 661 s each on 16 vCPUs (AMD EPYC, Intel Xeon).", "melt and quench of the insulator on the channel with PET-MAD, 10 runs (236 atoms): 556 to 1,255 s each on 16 vCPUs (AMD EPYC, Intel Xeon).", "r²SCAN relaxation of the stack in our DFT code, 10 runs (236 atoms): 206 to 521 s each on 16 vCPUs (AMD EPYC, Intel Xeon)."]}